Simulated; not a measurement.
{"material": "Pm-3m NbO(110) on Fd-3m HfMo₂(110)", "family": "joints between two conductors", "design": {"substrate": "HfMo2", "film": "NbO", "fit": 1}, "method": "One abrupt interface between two stoichiometric slabs in vacuum, at 0 K, with the film strained to the substrate. Indices are on the axes of each space group's standard setting. Each crystal was relaxed beforehand in r²SCAN+rVV10 in VASP. The learned potential PET-MAD ranked its faces and endings, and with D3 chose the arrangement, and but for magnetic metals and some other magnets set the film's thinning and inner displacements and each slab's far face, which DFT holds as they are. r²SCAN+rVV10 in our DFT code (PAW, 480 eV, dipole correction) relaxed up to 6 Å on each side of the interface, and the same atoms of each slab alone, for up to three pairs of endings. The values are those of the pair with the highest work of separation less the cost of its two cuts, which is the potential's less what the bare slabs gain in DFT.", "check_against_measurements": {"summary": "The works were compared with published values for 30 pairs. The 6 pairs of solid elements, whose values rest on estimated surface energies, were 0.27 J/m² off (root mean square), but the 24 of a metal on a carbide, nitride or boride, mostly measured as liquid drops and then raised by 28% (the median by which the solid metals' calculated surface energies exceed their liquids' measured surface tensions), were 1.3 J/m² too high on average, and their differences hardly beat predicting none (1.15 against 1.26 J/m²). The work functions of 41 faces, nearly all of elements, were 0.31 eV off, and 0.11 eV too low on average. Works between other compounds, and the distance, are unchecked. About a fifth of the library was added after this comparison: most of its magnets, ordered alloys and semimetals, every crystal of over 24 atoms, and those with Pr, Nd or a noble gas.", "properties": {"work of separation": {"bar": "missed, with an error in a change of 1.18 J/m², against a bar of 0.45 and 1.44 for predicting no change", "least_change_taken_as_resolved": "1.45 J/m²"}, "contact potential": {"bar": "missed, with an error in a change of 0.41 eV, against a bar of 0.30 and 0.82 for predicting no change", "least_change_taken_as_resolved": "0.45 eV"}}}, "warnings": ["Nothing tests how far the two crystals would react in time, or whether this interface could be grown. Other faces, endings or oxygen contents can give very different values."], "caution": "Some of these results are doubtful; see the notes after them.", "substrate": {"formula": "HfMo2", "space_group": "Fd-3m", "lattice_lengths_A": [7.535, 7.535, 7.535], "face": "(110)", "cells_in_the_ending": 1, "outer_planes_before_relaxing": "Mo, Hf₂Mo₂ at 1.3 Å, Mo₂ at 2.7 Å (the cut goes through a plane of Mo₂, and leaves it partly filled, with Mo)", "on_the_relaxed_bare_face": "each element's outermost atom lies at a depth of 0.0 Å for Mo and 1.2 Å for Hf", "bare_work_function_eV": 4.12}, "film": {"formula": "NbO", "space_group": "Pm-3m", "lattice_lengths_A": [4.208, 4.208, 4.208], "face": "(110)", "cells_in_the_ending": 1, "outer_planes_before_relaxing": "NbO, NbO at 1.5 Å, Nb₂O₂ at 3.0 Å (the cut goes through a plane of Nb₂O₂, and leaves it partly filled, with NbO)", "on_the_relaxed_bare_face": "each element's outermost atom lies at a depth of 0.0 Å for O and 0.3 Å for Nb", "note": "The lattice lengths are the unstrained crystal's, and the bare levels the strained film's.", "bare_work_function_eV": 2.68}, "fit": "3 cells of NbO(110) on 2 of HfMo₂(110), with [1-11] along [001], in 80.3 Å² and 132 atoms; the film is strained by +3.4% and +3.4% in the plane and −2.5% along its normal", "values": {"work_of_separation_J_per_m2": 4.02, "shortest_distance_across_A": 2.14, "contact_potential_eV": -1.45}, "standard_errors": {}, "definitions": {"work_of_separation_J_per_m2": "The energy to part the interface into two relaxed slabs, with the film still strained.", "shortest_distance_across_A": "The shortest distance between an atom of the substrate and one of the film.", "contact_potential_eV": "The film's work function less the substrate's, on the bare faces that join."}, "search": ["the learned potential PET-MAD, with D3's dispersion, relaxed 32 placings of 3 pairs of endings, and has a work of separation of 3.95 J/m² for this one", "HfMo₂ ends, before relaxing and in one cell of its face, in Mo, Hf₂Mo₂ at 1.3 Å, Mo₂ at 2.7 Å (the cut goes through a plane of Mo₂, and leaves it partly filled, with Mo)", "NbO ends, before relaxing and in one cell of its face, in NbO, NbO at 1.5 Å, Nb₂O₂ at 3.0 Å (the cut goes through a plane of Nb₂O₂, and leaves it partly filled, with NbO)"], "other_endings": ["in the same DFT with HfMo₂ ending in Hf₂Mo₂, Mo₂ at 1.3 Å, Hf₂Mo₂ at 2.7 Å, which ranks 0.86 J/m² behind: contact potential −1.43 eV and work of separation 3.14 J/m², with a bare work function of 4.10 eV for HfMo₂ and O–Hf nearest across (its joined cell's furthest atom, of Nb, moved 0.75 Å)"], "bonding": "shortest distance across 2.14 Å (O–Hf, the film's atom first); contacts within 1.17 times their covalent radii and 0.7 Å of both atoms' shortest: O–Hf 5.0 per nm² at 2.14–2.24 Å, O–Mo 7.5 per nm² at 2.14–2.46 Å, Nb–Mo 10.0 per nm² at 2.75–3.22 Å, Nb–Hf 2.5 per nm² at 2.87–2.92 Å", "structure": {"cell_A": [[0.0, 7.535, 0.0], [-10.656, 0.0, 0.0], [0.0, 0.0, 38.4]], "symbols": "Mo Hf Hf Mo Mo Mo Mo Hf Hf Mo Mo Mo Mo Hf Hf Mo Mo Mo Mo Hf Hf Mo Mo Mo Mo Hf Hf Mo Mo Mo Mo Hf Hf Mo Mo Mo Mo Hf Hf Mo Mo Mo Mo Hf Hf Mo Mo Mo Mo Hf Hf Mo Mo Mo Mo Hf Hf Mo Mo Mo Nb O Nb O Nb Nb O O Nb O Nb Nb O O Nb O Nb Nb O O Nb O Nb O Nb O Nb O Nb Nb O O Nb O Nb Nb O O Nb O Nb Nb O O Nb O Nb O Nb O Nb O Nb Nb O O Nb O Nb Nb O O Nb O Nb Nb O O Nb O Nb O", "substrate_atoms": 60, "positions_from_the_learned_potential_A": [[-2.66, 2.74, 6.9], [-2.66, 5.57, 7.98], [-5.33, 3.63, 7.99], [-4.03, 0.85, 7.92], [-1.29, 0.85, 7.92], [-5.32, 6.59, 9.09], [-2.66, 2.81, 9.29], [-5.33, 1.86, 10.57], [-2.66, 0.0, 10.53], [-1.32, 4.73, 10.55], [-4.01, 4.73, 10.55], [-2.66, 2.84, 11.89], [-5.33, 6.58, 11.89], [-2.66, 5.65, 13.2], [-5.33, 3.77, 13.2], [-4.0, 0.94, 13.2], [-1.33, 0.94, 13.2], [-5.33, 6.61, 14.55], [-2.67, 2.8, 14.53], [-5.32, 1.86, 15.87], [-2.67, 0.03, 15.86], [-1.34, 4.71, 15.78], [-4.01, 4.7, 15.79], [-2.65, 2.8, 17.22], [-5.34, 6.62, 17.23], [-2.77, 5.7, 18.24], [-5.26, 3.72, 18.28], [-4.05, 0.93, 18.76], [-1.29, 1.0, 18.59], [-2.46, 3.33, 19.86], [-7.99, 2.74, 6.9], [-7.99, 5.57, 7.98], [-10.66, 3.63, 7.99], [-9.36, 0.85, 7.92], [-6.62, 0.85, 7.92], [-10.65, 6.59, 9.09], [-7.99, 2.81, 9.29], [-0.0, 1.86, 10.57], [-7.99, 0.0, 10.53], [-6.64, 4.73, 10.55], [-9.34, 4.73, 10.55], [-7.99, 2.84, 11.89], [-0.0, 6.58, 11.89], [-7.99, 5.65, 13.2], [0.0, 3.77, 13.2], [-9.32, 0.94, 13.2], [-6.66, 0.94, 13.2], [-10.65, 6.62, 14.54], [-7.99, 2.81, 14.53], [-10.65, 1.87, 15.83], [-7.99, 0.03, 15.86], [-6.67, 4.72, 15.83], [-9.33, 4.72, 15.82], [-7.98, 2.82, 17.2], [-0.03, 6.65, 17.2], [-8.18, 5.72, 18.36], [-10.62, 3.67, 18.27], [-9.34, 1.01, 18.65], [-6.59, 1.03, 18.57], [-7.75, 3.27, 19.86], [-9.71, 0.67, 31.11], [-8.07, 6.76, 31.5], [-8.64, 5.91, 29.79], [-8.78, 2.0, 30.01], [-7.9, 3.25, 28.62], [-9.66, 0.75, 28.53], [-7.86, 7.05, 28.38], [-6.15, 1.96, 28.73], [-6.87, 0.82, 27.07], [-10.51, 7.05, 27.07], [-9.59, 0.84, 25.63], [-7.83, 3.32, 25.63], [-6.04, 2.07, 25.62], [-7.82, 7.09, 25.62], [-8.72, 5.85, 24.19], [-8.74, 2.11, 24.18], [-7.83, 3.39, 22.75], [-9.64, 0.78, 22.78], [-7.83, 7.1, 22.75], [-6.12, 1.99, 22.83], [-7.04, 0.89, 21.28], [-10.36, 7.06, 21.45], [-5.21, 3.21, 21.13], [-7.77, 7.22, 19.8], [-2.61, 3.18, 31.11], [-0.97, 1.74, 31.5], [-1.54, 0.89, 29.79], [-1.67, 4.51, 30.01], [-0.79, 5.76, 28.62], [-2.55, 3.26, 28.53], [-0.76, 2.03, 28.38], [-9.7, 4.47, 28.73], [-10.42, 3.33, 27.07], [-3.4, 2.02, 27.07], [-2.49, 3.35, 25.63], [-0.73, 5.84, 25.63], [-9.59, 4.59, 25.62], [-0.72, 2.07, 25.62], [-1.53, 0.76, 24.16], [-1.61, 4.55, 24.18], [-0.74, 5.81, 22.73], [-2.41, 3.33, 22.65], [-0.71, 2.04, 22.67], [-9.61, 4.57, 22.74], [-10.54, 3.38, 21.22], [-3.37, 2.06, 21.25], [-0.42, 6.1, 19.89], [-9.46, 4.68, 19.86], [-6.16, 5.7, 31.11], [-4.52, 4.25, 31.5], [-5.09, 3.4, 29.79], [-5.23, 7.02, 30.01], [-4.35, 0.74, 28.62], [-6.11, 5.78, 28.53], [-4.31, 4.54, 28.38], [-2.59, 6.98, 28.73], [-3.32, 5.84, 27.07], [-6.96, 4.53, 27.07], [-6.04, 5.86, 25.63], [-4.28, 0.81, 25.63], [-2.49, 7.1, 25.62], [-4.27, 4.58, 25.62], [-5.18, 3.34, 24.18], [-5.12, 7.1, 24.17], [-4.31, 0.77, 22.57], [-6.06, 5.87, 22.8], [-4.24, 4.57, 22.71], [-2.5, 7.11, 22.7], [-3.29, 5.78, 21.18], [-6.89, 4.65, 21.3], [-5.77, 6.09, 19.95], [-2.28, 7.13, 19.85]], "relaxed_positions_A": [[-2.66, 2.74, 6.9], [-2.66, 5.57, 7.98], [-5.33, 3.63, 7.99], [-4.03, 0.85, 7.92], [-1.29, 0.85, 7.92], [-5.32, 6.59, 9.09], [-2.66, 2.81, 9.29], [-5.33, 1.86, 10.57], [-2.66, 0.0, 10.53], [-1.32, 4.73, 10.55], [-4.01, 4.73, 10.55], [-2.66, 2.84, 11.89], [-5.33, 6.58, 11.89], [-2.66, 5.65, 13.2], [-5.33, 3.77, 13.2], [-4.0, 0.94, 13.2], [-1.33, 0.94, 13.2], [-5.34, 6.61, 14.53], [-2.66, 2.82, 14.53], [-5.32, 1.87, 15.88], [-2.66, 0.03, 15.87], [-1.33, 4.7, 15.83], [-4.0, 4.71, 15.82], [-2.64, 2.81, 17.26], [-5.3, 6.63, 17.24], [-2.7, 5.68, 18.31], [-5.27, 3.78, 18.3], [-4.05, 0.97, 18.65], [-1.25, 0.95, 18.61], [-2.47, 3.29, 19.89], [-7.99, 2.74, 6.9], [-7.99, 5.57, 7.98], [-10.66, 3.63, 7.99], [-9.36, 0.85, 7.92], [-6.62, 0.85, 7.92], [-10.65, 6.59, 9.09], [-7.99, 2.81, 9.29], [-0.0, 1.86, 10.57], [-7.99, 0.0, 10.53], [-6.64, 4.73, 10.55], [-9.34, 4.73, 10.55], [-7.99, 2.84, 11.89], [-0.0, 6.58, 11.89], [-7.99, 5.65, 13.2], [0.0, 3.77, 13.2], [-9.32, 0.94, 13.2], [-6.66, 0.94, 13.2], [-10.65, 6.6, 14.52], [-7.99, 2.82, 14.53], [-10.65, 1.87, 15.88], [-7.99, 0.03, 15.88], [-6.67, 4.74, 15.85], [-9.32, 4.71, 15.86], [-7.98, 2.83, 17.23], [-0.01, 6.66, 17.2], [-8.12, 5.75, 18.42], [-10.64, 3.73, 18.38], [-9.31, 1.05, 18.7], [-6.6, 1.08, 18.62], [-7.69, 3.34, 19.95], [-9.56, 0.7, 31.24], [-7.91, 6.79, 31.63], [-8.48, 5.94, 29.91], [-8.62, 2.02, 30.13], [-7.74, 3.27, 28.75], [-9.5, 0.78, 28.65], [-7.7, 7.08, 28.5], [-5.99, 1.98, 28.86], [-6.71, 0.84, 27.19], [-10.35, 7.07, 27.2], [-9.44, 0.86, 25.76], [-7.67, 3.35, 25.75], [-5.88, 2.1, 25.75], [-7.67, 7.12, 25.75], [-8.53, 5.86, 24.31], [-8.52, 2.11, 24.32], [-7.72, 3.36, 22.8], [-9.43, 0.87, 22.88], [-7.66, 7.12, 22.86], [-5.89, 2.11, 22.87], [-6.83, 0.91, 21.36], [-10.2, 7.09, 21.62], [-5.07, 3.27, 21.12], [-7.66, 7.21, 19.9], [-2.45, 3.21, 31.24], [-0.81, 1.76, 31.63], [-1.38, 0.91, 29.91], [-1.52, 4.53, 30.13], [-0.64, 5.78, 28.75], [-2.4, 3.29, 28.65], [-0.6, 2.05, 28.5], [-9.54, 4.49, 28.86], [-10.27, 3.36, 27.19], [-3.25, 2.05, 27.2], [-2.33, 3.37, 25.76], [-0.57, 5.86, 25.75], [-9.44, 4.61, 25.75], [-0.56, 2.09, 25.75], [-1.43, 0.81, 24.28], [-1.44, 4.58, 24.32], [-0.59, 5.83, 22.86], [-2.21, 3.34, 22.79], [-0.53, 2.06, 22.79], [-9.44, 4.61, 22.85], [-10.32, 3.37, 21.38], [-3.26, 2.13, 21.5], [-0.24, 6.28, 19.96], [-9.44, 4.75, 19.93], [-6.0, 5.72, 31.24], [-4.36, 4.27, 31.63], [-4.93, 3.43, 29.91], [-5.07, 7.05, 30.13], [-4.19, 0.76, 28.75], [-5.95, 5.8, 28.65], [-4.15, 4.56, 28.5], [-2.44, 7.0, 28.86], [-3.16, 5.87, 27.19], [-6.8, 4.56, 27.2], [-5.88, 5.88, 25.76], [-4.12, 0.84, 25.75], [-2.33, 7.12, 25.75], [-4.11, 4.61, 25.75], [-4.95, 3.33, 24.32], [-4.96, 7.11, 24.31], [-4.14, 0.74, 22.72], [-5.91, 5.96, 22.87], [-4.12, 4.52, 22.8], [-2.33, 7.11, 22.8], [-3.14, 5.7, 21.27], [-6.75, 4.68, 21.42], [-5.7, 6.1, 20.02], [-2.18, 7.05, 19.94]], "largest_force_eV_per_A": 0.052}, "notes_on_the_results": {"warnings": ["The joined cell has rearranged, moving an atom of O in NbO by 3.0 Å, and another search could end elsewhere."]}, "run_times": ["structure search with the learned potential PET-MAD and D3 (132 atoms): 312 s on 16 vCPUs (AMD EPYC).", "r²SCAN+rVV10 relaxation of a slab in our DFT code, 5 runs (60 to 132 atoms): 82 to 809 s each on 16 vCPUs (AMD EPYC).", "r²SCAN+rVV10 single point of a slab in our DFT code, 5 runs (60 to 132 atoms): 42 to 305 s each on 16 vCPUs (AMD EPYC)."]}